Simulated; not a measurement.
{"property": "XPS core-level shifts at a defect", "host": "β-Si₃N₄", "formula": "Si3N4", "space_group": "P6_3/m", "defect": "an interstitial O", "symbol": "O_i(0)", "charge": 0, "series": ["Core-level shifts of O in β-Si₃N₄", "Core-level shifts of the host's atoms around an interstitial guest in β-Si₃N₄"], "method": "Every value is calculated by DFT, and not measured, in the plane-wave PAW program VASP 6.6.1. The cell has 168 sites, on a lattice from r²SCAN in our DFT code, with one mean-value k-point, a cutoff of 410 eV and the PAW files N, O and Si_GW. The start is the lowest state of this charge in an earlier search of many sites, shapes and spins, in r²SCAN and HSE06. Its relaxation is in the meta-GGA r²SCAN, as a closed shell. That state's bonds, charges and core levels are used to choose at most three atoms, within 5.5 Å of the defect. On that structure, r²SCAN, the screened hybrid HSE06 and the GGA PBEsol give each one's binding energy as the difference of two total energies (ΔSCF), without and with a whole core hole. Its electron leaves the cell, the valence electrons relax, and the atoms and the other core electrons are held. The hole has no spin, and there is no spin–orbit coupling. Such an energy holds a constant of the PAW file, so only its shift is given, from a reference in the same supercell. Our own code aligns each cell with the perfect one by its far atoms' core levels, and takes out the potential of a charged defect's images, as Kumagai and Oba's point charges (Phys. Rev. B 89, 195205) in the crystal's calculated static permittivity. Bader charges are from critic2, with the smooth valence density summed in the whole density's basins, so they can differ from all-electron ones. The warm-ups start from neutral atoms' density, which in a charged cell draws a harmless warning from VASP's mixer (BRMIX).", "definitions": "A positive shift is to a higher binding energy. It's that between two peaks of one sample, with one Fermi level, in the limit of few defects. A defect that moves the Fermi level also moves all the peaks together, which isn't counted. A charged defect's own potential is counted, with no screening by free carriers or by a nearby defect of the other sign. The initial-state part is from the Kohn–Sham core level in the ground state, and the screening part is the rest, which is negative where the electrons screen the hole better than at the reference. The final state is the one that an SCF with a closed shell reached, and there are no satellites, widths or intensities. Few atoms lie beside a dilute defect, so a shift doesn't show that its peak could be seen. A small v is a vacancy.", "lab_check": "This method missed its lab check, whose mark was a mean miss of 25%. On 36 shifts of a host's atom with one or two known bonds changed, r²SCAN's mean miss was 0.63 eV, or 56% of the measured shifts' mean size (59% in HSE06 and 52% in PBEsol). Of the 34 that were measured at 0.3 eV or more, it gave 33 the right sign and 1 almost no shift, but it gave the smaller shift of Si–H in silicon the wrong sign. All are lines of O, C, Si, Ge or As, so no metal's line was checked, and none was measured at a lone defect in a bulk crystal. They are of the same bond at a surface, at an interface or in a film, where its strain, screening and charge differ. Our shift was too large in 13 of the 14 where our defect was charged (mostly O–H), and too small in 15 of the 22 where it was neutral. On 6 shifts between two forms of a guest, mostly in heavily doped or implanted samples, r²SCAN's mean miss was 2.55 eV (89%), with every sign right. Most of that miss is from two shifts in SiO₂ between forms of opposite charge, which it made about 2.5 times too large.", "known_error": "In our tests in r²SCAN, a cell about twice as large moved 35 shifts at 16 charged defects by a mean 0.02 eV (1.5% of their mean size) and at most 0.08, and 12 shifts at 6 neutral ones by a mean 0.04 eV (6%) and at most 0.15, at a deep defect in silicon. A cutoff of 600 eV with harder PAW files for the light elements moved 20 shifts by a mean 0.01 eV (0.7%). Like atoms' core levels in the perfect cells differ by up to 0.04 eV, and mostly by under 0.01, so a shift of under 0.1 eV means little. Searching 61 defects again, with three times the random moves, found a lower state at 7 of their 183 stable charges (4%).", "notes": ["In our tests on a few gas molecules, the frozen core of this PAW file for Si made Si 2p shifts about 10% larger than all-electron ΔSCF's in PySCF with bonds to F or Cl, and about 20% with bonds to O."], "lines": [{"line": "O 1s", "atom": "O1", "which": "the defect's own O", "neighbours_in_r²SCAN": "1 N at 1.52 Å and 1 Si at 1.80 Å", "Bader_charge_in_r²SCAN_e": -0.88, "against": "the line of O_N(+1) in the same crystal", "shift_eV": {"r²SCAN": -2.5, "HSE06": -2.35, "PBEsol": -2.42}, "agreement_between_methods": "The three methods agree on the sign. They span 0.15 eV, or 6% of their mean size.", "parts_in_r²SCAN_eV": {"initial_state": -2.22, "screening": -0.28}, "alignment_and_images_included_in_r²SCAN_eV": -0.38, "reference_sites_in_r²SCAN": [{"neighbours": "3 Si at 1.80 Å", "Bader_charge_e": -1.69}]}, {"line": "Si 2p", "atom": "Si3", "which": "the Si whose bonds the defect changes most, or one of several such, which is on or near a site of its own, 1.8 Å from the nearest part of the defect", "neighbours_in_r²SCAN": "4 N at 1.74 to 1.87 Å and 1 O at 1.80 Å", "Bader_charge_in_r²SCAN_e": 3.11, "against": "the line of Si in the perfect crystal", "shift_eV": {"r²SCAN": 0.36, "HSE06": 0.38, "PBEsol": 0.3}, "agreement_between_methods": "The three methods agree on the sign. They span 0.08 eV, or 23% of their mean size.", "parts_in_r²SCAN_eV": {"initial_state": 0.41, "screening": -0.05}, "alignment_and_images_included_in_r²SCAN_eV": 0.05, "reference_sites_in_r²SCAN": [{"neighbours": "4 N at 1.73 to 1.74 Å", "Bader_charge_e": 3.08}]}, {"line": "N 1s", "atom": "N2", "which": "the N whose bonds the defect changes most, or one of several such, which is on or near a site of its own, 1.5 Å from the nearest part of the defect", "neighbours_in_r²SCAN": "1 O at 1.52 Å and 3 Si at 1.78 to 1.87 Å", "Bader_charge_in_r²SCAN_e": -1.56, "against": "the line of N on the same kind of site in the perfect crystal", "shift_eV": {"r²SCAN": 2.33, "HSE06": 2.38, "PBEsol": 2.27}, "shift_from_the_mean_line_of_all_its_sites_eV": {"r²SCAN": 2.43, "HSE06": 2.48, "PBEsol": 2.37}, "agreement_between_methods": "The three methods agree on the sign. They span 0.11 eV, or 5% of their mean size.", "parts_in_r²SCAN_eV": {"initial_state": 2.45, "screening": -0.12}, "alignment_and_images_included_in_r²SCAN_eV": 0.05, "reference_sites_in_r²SCAN": [{"is_this_atom's": true, "share": 0.75, "neighbours": "3 Si at 1.73 to 1.74 Å", "Bader_charge_e": -2.31, "shift_from_the_mean_eV": 0.1}, {"share": 0.25, "neighbours": "3 Si at 1.73 Å", "Bader_charge_e": -2.31, "shift_from_the_mean_eV": -0.3}]}], "structure_in_r²SCAN": {"shape": "One O lies between the sites, with 1 N at 1.52 Å and 1 Si at 1.80 Å.", "largest_force_eV_per_Å": 0.02, "triplet_above_the_closed_shell_at_this_structure_and_k_point_eV": 4.19, "nearest_and_most_shifted_atoms": {"columns": "atom, x, y and z (Å from the defect's middle), Bader charge (e), and initial-state shift (eV; N 1s, O 1s and Si 2p) from its own site in the perfect crystal, or for one of the defect's own atoms from its reference", "rows": ["O1 0.000 0.000 0.000 -0.88 -2.22", "N2 1.449 -0.453 0.000 -1.56 +2.45", "Si3 1.137 1.391 0.000 +3.11 +0.41", "N4 0.486 1.971 -1.509 -2.30 -0.27", "N5 0.486 1.970 1.510 -2.30 -0.26", "Si6 1.503 -1.376 -1.525 +3.08 +0.27", "Si7 1.503 -1.376 1.526 +3.08 +0.27", "N8 0.107 -2.372 1.467 -2.30 +0.05", "N9 0.107 -2.372 -1.467 -2.31 +0.06", "N10 -1.928 2.042 -0.001 -2.30 +0.04", "Si11 -0.716 -2.824 0.000 +3.09 +0.10", "N12 -2.307 -2.138 0.000 -2.31 -0.02", "Si13 -1.143 2.555 1.469 +3.08 -0.08", "Si14 -1.142 2.556 -1.470 +3.08 -0.08", "N15 1.452 -0.349 -2.909 -2.31 +0.18", "N16 1.452 -0.349 2.911 -2.31 +0.18"]}, "references": {"O_N(+1)": "One O lies on a 3-fold site of N, with 3 Si at 1.80 Å. The site of N that holds O is of kind 2 of 2, which has 3 Si at 1.73 Å in the perfect crystal."}, "primitive_cell_Å": ["0.0000 0.0000 -2.9061", "3.8027 -6.5865 0.0000", "-7.6055 0.0000 0.0000"], "supercell_matrix": [[0, 2, 1], [0, 1, -1], [-4, -1, 0]], "nearest_image_Å": 13.2}, "run_times": ["r²SCAN relaxation in VASP, with core levels and a triplet's single point, 2 runs (168 to 169 atoms): 501 to 621 s each on 16 vCPUs (AMD EPYC).", "r²SCAN relaxation of the perfect cell in VASP, with core levels and Bader charges (168 atoms): 447 s on 16 vCPUs (AMD EPYC).", "r²SCAN single point in VASP, and its Bader charges in critic2, 3 runs (168 to 169 atoms): 251 to 279 s each on 16 vCPUs (AMD EPYC).", "r²SCAN single points without a core hole and with each, in VASP, from a semilocal warm-up, 4 runs (168 to 169 atoms): 317 to 740 s each on 16 vCPUs (AMD EPYC).", "HSE06 single point without a core hole, in VASP, from a semilocal warm-up, 3 runs (168 to 169 atoms): 684 to 918 s each on 16 vCPUs (AMD EPYC, Intel Xeon).", "HSE06 single point with a core hole, in VASP, from a semilocal warm-up, 7 runs (168 to 169 atoms): 543 to 964 s each on 16 vCPUs (AMD EPYC, Intel Xeon).", "PBEsol single points without a core hole and with each, in VASP, from a semilocal warm-up, 4 runs (168 to 169 atoms): 148 to 526 s each on 16 vCPUs (AMD EPYC, Intel Xeon).", "PBEsol single point without a core hole, in VASP, from a semilocal warm-up (168 atoms): 168 s on 16 vCPUs (AMD EPYC)."]}